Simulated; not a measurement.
{"formula": "Bi3CoO7", "space_group": "Ama2", "property": "phonon spectrum", "method": {"name": "harmonic phonons by finite displacements in r²SCAN+U", "program": "The DFT code for the forces and phonopy 4.13 for the interpolation, with our own scripts for the force constants and sums", "known_error": "In our tests of r²SCAN on insulators without moments, the highest optical frequency at Γ, without any longitudinal shift, was typically 1.3% from the measured one (91 crystals) and the entropy at 298 K 1.2% (62), with nine in ten within about 6 and 4%, but one soft polar mode was 30% too low."}, "notes": ["The force constants are from frozen waves at 8 distinct wavevectors, on a superlattice that is at least 12 Å across.", "Its magnetic state has less symmetry than its space group, as has any distortion that comes with it, which can split modes, and where it makes two kinds of one named point, the softer is listed.", "The LO–TO splitting is from Born charges and ε∞ found by perturbation theory with r²SCAN+U.", "The sums over the modes are given whether or not the crystal survives to each temperature, and leave out anharmonicity and thermal expansion.", "An instability between the calculated wavevectors could be missed, as could a weak one to a uniform strain.", "The Debye temperature is that of a Debye spectrum with the same mean frequency, and can lie far from the usual one, which rests on the sound waves.", "The dispersion's lines are in the reciprocal axes of the conventional cell, and run from Γ up to the wave that doubles the primitive cell. A point with * is interpolated, which is least sure for the lowest branches, and can make a real mode imaginary. At ζ = 0 the longitudinal modes have their shift for that direction.", "Wavevectors q are in the reciprocal axes of the conventional cell. After ≡ comes the shortest equivalent one.", "The vibrations are calculated without spin–orbit coupling, which can shift them with such heavy atoms.", "The remaining notes are on the crystal's structure and ground state.", "In a compound of low-spin Fe, Co or Ni without moments, the gap in r²SCAN+U can be too wide as well as too narrow."], "caution": "The crystal's structure or ground state is in some doubt; see the notes after the results.", "values": {"has_imaginary_modes": false, "highest_frequency_cm-1": 606, "optical_frequencies_at_gamma_cm-1": [58, 65, 67, 72, 84, 89, 90, 93, 95, 115, 130, 133, 141, 143, 144, 155, 170, 173, 179, 209, 212, 213, 227, 235, 245, 264, 265, 269, 278, 282, 304, 326, 329, 345, 366, 378, 380, 388, 391, 395, 407, 410, 427, 431, 445, 450, 451, 452, 459, 472, 487, 494, 505, 510, 515, 515, 518, 524, 541, 558, 560, 590, 606], "frequencies_at_zone_boundary_cm-1": {"q = (0, 1/2, 1/2)": [44, 46, 50, 66, 68, 72, 76, 84, 88, 89, 95, 113, 123, 130, 135, 140, 151, 152, 154, 170, 171, 184, 190, 209, 216, 224, 226, 237, 255, 265, 267, 290, 296, 306, 315, 325, 336, 362, 373, 375, 390, 401, 409, 411, 417, 426, 430, 441, 451, 455, 479, 489, 491, 495, 502, 503, 506, 513, 524, 529, 537, 539, 557, 576, 594, 599], "q = (1/2, 0, 0)": [45, 45, 56, 56, 65, 65, 84, 84, 98, 98, 106, 106, 123, 123, 131, 131, 141, 141, 187, 187, 194, 194, 206, 206, 213, 213, 230, 230, 256, 256, 283, 283, 309, 309, 346, 346, 366, 366, 376, 376, 397, 397, 406, 406, 422, 422, 433, 433, 443, 443, 461, 462, 488, 488, 507, 507, 512, 512, 525, 525, 534, 534, 556, 556, 597, 597], "q = (1/2, 1/2, 1/2)": [49, 56, 60, 62, 63, 77, 78, 80, 88, 96, 108, 115, 122, 134, 135, 141, 142, 157, 159, 159, 180, 199, 202, 203, 211, 220, 228, 242, 243, 257, 262, 279, 300, 327, 338, 345, 361, 364, 373, 377, 382, 401, 406, 417, 422, 428, 440, 440, 446, 451, 462, 468, 477, 496, 502, 508, 515, 516, 526, 528, 533, 544, 551, 576, 590, 595], "q = (0, 0, 1) ≡ (0, 1, 0)": [50, 58, 60, 64, 66, 67, 74, 75, 77, 78, 94, 113, 127, 135, 136, 138, 145, 145, 156, 176, 179, 183, 188, 194, 203, 225, 237, 244, 248, 257, 262, 281, 302, 307, 310, 319, 326, 361, 377, 385, 396, 397, 416, 418, 420, 421, 425, 468, 472, 473, 481, 483, 491, 494, 500, 500, 507, 511, 526, 537, 539, 553, 556, 572, 583, 589], "q = (1/2, 0, 1) ≡ (1/2, 1, 0)": [57, 57, 65, 65, 71, 71, 84, 84, 94, 94, 102, 102, 118, 118, 133, 133, 154, 154, 169, 169, 188, 188, 200, 200, 210, 210, 237, 237, 249, 249, 271, 271, 307, 307, 334, 334, 360, 360, 382, 382, 396, 396, 415, 415, 425, 426, 445, 445, 454, 454, 476, 476, 483, 483, 504, 504, 519, 519, 537, 538, 546, 546, 551, 551, 589, 589]}, "dispersion_cm-1": {"(ζ, 0, 0)": {"ζ = 0": [0, 0, 0, 58, 65, 67, 72, 84, 90, 91, 93, 95, 124, 130, 133, 143, 144, 155, 169, 170, 173, 179, 212, 213, 214, 235, 245, 246, 265, 269, 278, 282, 296, 304, 326, 329, 346, 366, 378, 380, 391, 392, 407, 410, 418, 427, 431, 450, 451, 452, 459, 472, 487, 494, 504, 505, 510, 515, 518, 520, 524, 541, 558, 560, 590, 606], "ζ = 1/4*": [25, 27, 53, 58, 65, 72, 76, 78, 84, 94, 100, 105, 125, 130, 131, 139, 141, 148, 175, 179, 181, 186, 206, 212, 214, 227, 234, 254, 258, 263, 265, 292, 307, 310, 331, 333, 350, 369, 376, 379, 391, 402, 407, 413, 420, 422, 425, 443, 448, 453, 454, 468, 482, 497, 500, 510, 512, 515, 521, 523, 526, 540, 557, 559, 591, 604], "ζ = 1/2": [45, 45, 56, 56, 65, 65, 84, 84, 98, 98, 106, 106, 123, 123, 131, 131, 141, 141, 187, 187, 194, 194, 206, 206, 213, 213, 230, 230, 256, 256, 283, 283, 309, 309, 346, 346, 366, 366, 376, 376, 397, 397, 406, 406, 422, 422, 433, 433, 443, 443, 461, 462, 488, 488, 507, 507, 512, 512, 525, 525, 534, 534, 556, 556, 597, 597]}, "(0, ζ, 0)": {"ζ = 0": [0, 0, 0, 58, 65, 67, 72, 84, 89, 91, 95, 100, 115, 130, 136, 141, 143, 144, 155, 170, 173, 179, 209, 213, 222, 227, 240, 245, 264, 265, 278, 282, 293, 309, 326, 329, 345, 376, 380, 389, 391, 395, 395, 407, 410, 427, 431, 445, 451, 452, 459, 462, 480, 494, 505, 506, 515, 515, 518, 524, 541, 550, 558, 564, 590, 606], "ζ = 1/2*": [39, 43, 53, 63, 67, 68, 70, 80, 88, 89, 96, 110, 119, 126, 127, 143, 147, 150, 155, 160, 182, 189, 191, 211, 212, 222, 235, 255, 256, 260, 268, 286, 290, 306, 312, 326, 340, 369, 379, 380, 392, 397, 409, 414, 416, 422, 425, 457, 461, 464, 467, 479, 480, 497, 498, 502, 515, 517, 523, 528, 541, 544, 556, 576, 584, 599], "ζ = 1": [50, 58, 60, 64, 66, 67, 74, 75, 77, 78, 94, 113, 127, 135, 136, 138, 145, 145, 156, 176, 179, 183, 188, 194, 203, 225, 237, 244, 248, 257, 262, 281, 302, 307, 310, 319, 326, 361, 377, 385, 396, 397, 416, 418, 420, 421, 425, 468, 472, 473, 481, 483, 491, 494, 500, 500, 507, 511, 526, 537, 539, 553, 556, 572, 583, 589]}, "(0, 0, ζ)": {"ζ = 0": [0, 0, 0, 58, 65, 67, 72, 84, 89, 90, 93, 95, 115, 130, 133, 141, 143, 144, 155, 171, 173, 196, 209, 212, 213, 227, 235, 245, 264, 269, 278, 279, 282, 304, 326, 329, 345, 366, 378, 386, 389, 391, 395, 407, 410, 431, 436, 445, 450, 451, 459, 472, 487, 494, 499, 509, 510, 515, 515, 524, 528, 541, 560, 580, 590, 606], "ζ = 1/2*": [38, 42, 58, 59, 65, 73, 75, 79, 83, 83, 98, 106, 127, 132, 143, 143, 150, 151, 152, 158, 171, 192, 198, 203, 211, 224, 234, 236, 256, 259, 263, 296, 300, 306, 315, 325, 332, 362, 377, 379, 386, 388, 412, 417, 420, 422, 425, 445, 459, 463, 475, 481, 491, 492, 501, 507, 509, 513, 522, 529, 530, 539, 560, 572, 596, 600], "ζ = 1": [50, 58, 60, 64, 66, 67, 74, 75, 77, 78, 94, 113, 127, 135, 136, 138, 145, 145, 156, 176, 179, 183, 188, 194, 203, 225, 237, 244, 248, 257, 262, 281, 302, 307, 310, 319, 326, 361, 377, 385, 396, 397, 416, 418, 420, 421, 425, 468, 472, 473, 481, 483, 491, 494, 500, 500, 507, 511, 526, 537, 539, 553, 556, 572, 583, 589]}}, "density_of_states": {"bin_width_cm-1": 40, "percent_of_modes": [1, 11, 8, 9, 7, 6, 6, 5, 4, 7, 8, 7, 9, 7, 4, 0]}, "mean_frequency_cm-1": 306, "mean_frequency_by_element_cm-1": {"Bi": 117, "Co": 297, "O": 388}, "debye_temperature_of_the_mean_frequency_K": 586, "widest_gap_cm-1": 0, "zero_point_energy_meV_per_atom": 56.8, "vibrational_free_energy_meV_per_atom": {"50 K": 56, "100 K": 54, "200 K": 42, "298 K": 22, "600 K": -77, "1000 K": -266}, "vibrational_entropy_J_per_K_mol_atoms": {"50 K": 2.4, "100 K": 7.0, "200 K": 15.9, "298 K": 23.3, "600 K": 38.8, "1000 K": 51.1}, "isochoric_heat_capacity_J_per_K_mol_atoms": {"50 K": 4.3, "100 K": 9.3, "200 K": 16.6, "298 K": 20.2, "600 K": 23.6, "1000 K": 24.4}, "isochoric_specific_heat_at_298_K_J_per_g_K": 0.279, "mean_on_site_force_constant_N_per_m": {"Bi": 242, "Co": 360, "O": 159}, "rms_displacement_along_one_axis_at_298_K_Å": {"Bi": 0.075, "Co": 0.064, "O": 0.089}, "rms_displacement_along_one_axis_at_0_K_Å": {"Bi": 0.03, "Co": 0.035, "O": 0.058}, "rms_displacement_by_axis_at_298_K_Å": {"Bi": {"a": 0.074, "b": 0.078, "c": 0.073}, "Co": {"a": 0.065, "b": 0.061, "c": 0.065}, "O": {"a": 0.086, "b": 0.089, "c": 0.092}}}, "structure": {"cell": {"a": 7.413, "b": 10.132, "c": 7.723}, "sites": [["Bi", "4a", 0, 0, 0], ["Bi", "4b", 0.25, 0.2004, 0.3363], ["Bi", "4b", 0.25, 0.2466, 0.7947], ["Co", "4a", 0, 0, 0.5805], ["O", "4b", 0.25, 0.067, 0.5838], ["O", "4b", 0.25, 0.1338, 0.0168], ["O", "4b", 0.25, 0.3429, 0.555], ["O", "8c", 0.028, 0.3734, 0.2616], ["O", "8c", 0.0433, 0.3724, 0.8919]], "relaxed_in": "r²SCAN+U (U = 2.3 eV on Co)", "starting_structure": "a calculated one from the Alexandria database"}, "ground_state": {"method": "r²SCAN+U", "program": "dft", "energy_above_hull_meV_per_atom": 86, "magnetic_order": "none"}, "notes_on_the_results": {"notes": ["The optical frequencies at Γ are without the shift of the longitudinal modes, which takes none above the highest.", "The zone's boundary is listed only where a wave doubles the cell. The softest mode there has 88% of its kinetic energy on Bi. Bi moves furthest.", "The spectrum has no gap wider than 6 cm⁻¹.", "The remaining notes are on the crystal's structure and ground state.", "The crystal's relaxation moved far from the starting structure.", "The crystal's relaxation began in space group C222_1 with 22 atoms in the primitive cell, and didn't keep that symmetry."]}, "run_times": {"this_property": ["r²SCAN+U single point, 595 runs: from 27 s (22 atoms, 256 k-points) to 3.9 min (44 atoms, 128 k-points) on 16 vCPUs, summing to 21 h.", "r²SCAN+U DFPT permittivity and Born charges with their ground state (22 atoms, 144 k-points, further k-points of its own for the field's response): 4.7 min on 16 vCPUs (AMD EPYC).", "phonopy, phonon spectrum and thermal properties from given force constants (22 atoms): 12 s on 4 vCPUs (AMD EPYC).", "phonopy, phonon density of states from given force constants (22 atoms): 6 s on 4 vCPUs (AMD EPYC).", "phonopy, phonon dispersion from given force constants (22 atoms): 2 s on 4 vCPUs (AMD EPYC).", "Together these used 335 vCPU-hours."]}}